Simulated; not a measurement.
{"formula": "Ti3PSe3", "space_group": "I4_132", "property": "plasma frequency and Fermi velocity", "method": {"name": "r²SCAN", "program": "The DFT code and BoltzTraP2 26.3.1", "known_error": "In our tests on 28 metals, its plasma frequencies missed the measured ones by 13% in the median and were mostly too high, most of all in the magnets Fe and FeSn, at 1.7 and 2.6 times the measured."}, "notes": ["BoltzTraP2 interpolated the bands from 56 irreducible k-points. The sums over the Fermi surface are at 300 K, without spin–orbit coupling. The plasma frequency is Drude's, unscreened. All electrons are taken to have one mean free path λ, which isn't calculated. Correlations that make electrons heavier are left out."], "caution": "Some of these results are doubtful; see the notes after them.", "structure": {"cell": {"a": 10.186}, "sites": [["Ti", "24g", 0.125, 0.1128, 0.3628], ["P", "8a", 0.125, 0.125, 0.125], ["Se", "24h", 0.125, 0.3766, 0.8734]], "relaxed_in": "r²SCAN", "starting_structure": "a calculated one from the Alexandria database"}, "values": {"plasma_frequency_eV": 0.75, "rms_fermi_velocity_1e5_m_per_s": 1.36, "resistivity_times_mean_free_path_1e-16_ohm_m2": 130}, "ground_state": {"method": "r²SCAN", "program": "dft", "energy_above_hull_meV_per_atom": 19, "magnetic_order": "none"}, "notes_on_the_results": {"notes": ["On their own k-mesh, these sums have 0.22 states per eV and atom at the Fermi level.", "In this method it has few carriers, whose number rests on a slight overlap of the bands, so these figures are only rough."]}, "run_times": {"this_property": ["r²SCAN single point with band energies, 5 runs (28 atoms, 5×5×5 k-mesh): from 19 s (bands at 56 k-points) to 4.1 min (bands at 320 k-points) on 16 vCPUs, summing to 7.3 min.", "BoltzTraP2, band interpolation and Boltzmann transport, 3 runs (28 atoms): from 3 s (10 bands, 16 irreducible k-points) to 4 s (11 bands, 56 irreducible k-points) on 4 vCPUs (AMD EPYC), summing to 10 s.", "Together these used 2.0 vCPU-hours."]}}